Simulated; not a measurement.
{"formula": "Rh2InAs", "space_group": "P2_1/c", "property": "electric field gradients and quadrupole couplings", "method": {"name": "r²SCAN", "program": "dft", "known_error": "In our tests on 74 crystals, 83 quadrupole couplings of various elements lay typically 10% from the measured ones, and within 25% four times in five, though small ones can be far off."}, "notes": ["The gradients are for atoms at rest. Vzz is the tensor's principal value of largest size. A coupling is the size of eQVzz/h, for the isotope's tabulated quadrupole moment Q (Stone, IAEA, INDC(NDS)-0833, 2021). A site's number counts its element's sites in the structure's order.", "Spin–orbit coupling is left out, which can move the gradients at and beside In. In our tests it moved some heavy elements' by next to nothing, and Bi's in Bi₂Se₃ by over half."], "caution": "Some of these results are doubtful; see the notes after them.", "values": {"sites": {"Rh1": {"Vzz_1e21_V_per_m2": 2.73, "asymmetry": 0.47}, "Rh2": {"Vzz_1e21_V_per_m2": -6.17, "asymmetry": 0.53}, "In": {"Vzz_1e21_V_per_m2": -10.2, "asymmetry": 0.32, "isotope": "115In", "quadrupole_coupling_size_MHz": 190, "highest_NQR_line_MHz": 31.4}, "As": {"Vzz_1e21_V_per_m2": 7.13, "asymmetry": 0.89, "Vzz_axis": "at 71° to its shortest bond (to Rh)", "isotope": "75As", "quadrupole_coupling_size_MHz": 53.6, "highest_NQR_line_MHz": 30.1}}}, "structure": {"cell": {"a": 7.448, "b": 6.366, "c": 5.729, "beta": 89.91}, "sites": [["Rh", "4e", 0.0887, 0.212, 0.4895], ["Rh", "4e", 0.3213, 0.7165, 0.0095], ["In", "4e", 0.3887, 0.1088, 0.2142], ["As", "4e", 0.1246, 0.5566, 0.2969]], "relaxed_in": "r²SCAN", "starting_structure": "a calculated one from the Alexandria database"}, "ground_state": {"method": "r²SCAN", "program": "dft", "energy_above_hull_meV_per_atom": 0, "magnetic_order": "none"}, "notes_on_the_results": {"notes": ["By Löwdin's projections, As's p orbital along the axis of Vzz holds 1.06 electrons, and the two across it 1.14 each on average. These counts move charge from anions to cations, so they compare only between sites with like neighbours, and to about 0.03 electron. In our tests an imbalance of under 0.2 electron followed the gradient poorly.", "At Rh1, Rh2 and In, a coarser mesh of k-points may change the gradient by up to a quarter, or by 0.04 × 10²¹ V/m² where it is small.", "Where the asymmetry is near 1, Vzz's sign and axis say little."]}, "run_times": {"this_property": ["r²SCAN single point with electric field gradients, 2 runs (16 atoms): 36 s (336 k-points) and 55 s (672 k-points) on 16 vCPUs (Intel Xeon).", "r²SCAN single point (16 atoms, 336 k-points): 49 s on 16 vCPUs (Intel Xeon).", "Together these used 37 vCPU-minutes."]}}